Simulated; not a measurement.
{"material": "amorphous MgAl₂O₄", "defect": "F in place of O", "method": "These results are calculated by density functional theory, in the hybrid HSE06 unless a key names another functional. The film is modelled by 6 periodic cells, with no surface, which were chosen from 8 for a low energy and a wide gap. First the learned potential PET-MAD-S 1.6 quenched them from the melt at about 60 K/ps, with springs to keep hot anions from pairing. r²SCAN then aged each by keeping whichever of over 100 local disturbances lowered it, and r²SCAN+rVV10 relaxed it to zero stress. Plain r²SCAN then relaxed its atoms once more. Each site is a random O atom of a cell. The film only relaxes about the defect, and isn't melted or annealed with it, so an impurity that was there during growth may be bonded otherwise. Our plane-wave PAW DFT code relaxed each charge at fixed volume and spin, first in r²SCAN (500 eV) from distorted starts and from the neighbouring charges' structures, and then in HSE06 (450 eV) from the best of those, at the k-point (¼, ¼, ¼), with Γ too for the band edges. Spin–orbit coupling and zero-point motion are left out. Charged cells have Kumagai and Oba's correction, and vertical levels that of Gake et al., both in our own code, with the film's dielectric constants from perturbation theory in r²SCAN, at Γ in one to three of its cells.", "known_error": "In our tests, mostly on vacancies, H and main-group guests in oxides and nitrides, a site's thermodynamic level in HSE06 moved by 0.05 eV in VASP at the same structures (root mean square), by 0.2 in a cell four times as large, and by 0.2 with 60% more starts, which moved a mean of six sites by 0.1. Most hardly moved, and a few by 1 eV or more. Those starts moved HSE06's vertical levels by 0.4 eV, and formation energies in both HSE06 and r²SCAN by 0.2, apart from two sites in Si₃N₄. Where we compared them, HSE06's gaps of such cells lay from about 1.5 eV under measured ones (SiO₂ and AlN) to about 1 over (Nb₂O₅), so whether a level near an edge is in a real film's gap isn't settled.", "check_against_measurements": "In HSE06, eleven vertical levels in amorphous oxides were 0.9 eV from measured absorption, photoemission and detrapping energies (root mean square), which misses our bar of 0.6, though an absorption also has the attraction that these leave out. The error in a change was 1.2 eV, against 2.1 for predicting none. HSE06's thermodynamic levels in two silicate glasses failed against redox potentials in melts: under 80% of pairs were in order, and changes were worse than predicting none. A melt compensates each charge and these cells don't, and the errors follow the defect's charge, by about 1 eV for each unit.", "definitions": "A level is the Fermi level at which two relaxed charges are equal in energy, whatever barrier lies between them. A vertical level keeps the atoms of its first charge, and has no attraction between electron and hole. Each method's edges are its own highest filled and lowest empty levels of the same cell with nothing added. They can be tail states, and they and the film's own traps can lie on the miscoordinated atoms that a fast quench leaves. U is the level at which a charge gains an electron less that at which it loses one. It is given only at sites where every carrier is on or beside the defect, so its mean needn't be the difference of the mean levels. A carrier counts as spread if under about half of it lies in a sphere of 15 atoms' volume. So small a cell can't hold a shallow, hydrogen-like state. A state with no unpaired electron is spin-restricted. Each method has its own state of each charge, which is the lowest that it found, except that one with a spread carrier has to be 0.7 eV lower to count, and one with a carrier trapped elsewhere 0.5 eV. Charges that weren't tried can be lower, as the film itself can trap further carriers. A bond is any contact within 0.45 Å of the covalent radii's sum that no third atom bridges at over 80°. Formation energies have the Fermi level at the method's own valence edge, and exchange atoms with F₂ molecules and O₂ molecules. They leave out what the glass itself gained, where undoing the defect shows a gain. An atom's spin or share is that in its Voronoi cell.", "charges_tried": ["+1", "0", "−1"], "site": "2 of 6", "place_angstrom": [5.53, 1.43, 2.25], "bonds_of_the_O_that_was_there_in_r2scan": "Al at 1.73, Al at 1.76, Mg at 1.95 Å", "the_host_cells_atoms_by_number_of_bonds_in_r2scan": {"Al": {"4": 19, "5": 10, "6": 1}, "Mg": {"4": 4, "5": 9, "6": 2}, "O": {"3": 37, "4": 21, "5": 2}}, "structure_before_relaxing_made_from_the_r2scan_host": {"lattice_angstrom": [[10.56, -0.087, -0.079], [-0.087, 10.398, -0.064], [-0.079, -0.064, 10.537]], "positions_angstrom": {"Al1": [5.94, 4.64, 3.95], "Al2": [5.95, 8.76, 10.22], "Al3": [5.32, 10.09, 2.38], "Al4": [1.57, 4.06, 5.1], "Al5": [8.89, 0.0, 6.68], "Al6": [9.71, 3.0, 6.85], "Al7": [7.87, 10.24, 4.1], "Al8": [3.29, 1.62, 6.0], "Al9": [7.21, 6.09, 9.44], "Al10": [3.18, 3.06, 10.16], "Al11": [3.85, 9.22, 8.39], "Al12": [7.29, 5.31, 6.71], "Al13": [7.19, 7.39, 4.43], "Al14": [5.62, 9.8, 5.71], "Al15": [7.66, 0.69, 9.35], "Al16": [1.58, 4.3, 8.34], "Al17": [3.23, 5.03, 2.87], "Al18": [1.91, 7.24, 1.39], "Al19": [8.94, 4.17, 0.92], "Al20": [9.5, 0.74, 1.58], "Al21": [7.02, 2.3, 2.41], "Al22": [2.99, 9.63, 4.07], "Al23": [2.11, 7.1, 7.51], "Al24": [0.29, 9.25, 0.01], "Al25": [0.28, 5.65, 2.69], "Al26": [8.62, 8.23, 8.34], "Al27": [1.85, 6.88, 4.58], "Al28": [1.07, 2.92, 1.7], "Al29": [1.96, 0.83, 8.61], "Al30": [5.17, 1.2, 8.77], "Mg31": [10.23, 6.02, 9.62], "Mg32": [6.69, 2.31, 6.57], "Mg33": [3.83, 2.1, 2.9], "Mg34": [4.25, 4.38, 7.03], "Mg35": [10.3, 2.08, 9.4], "Mg36": [4.41, 6.1, 9.24], "Mg37": [8.94, 4.28, 4.41], "Mg38": [4.57, 6.79, 5.51], "Mg39": [6.35, 3.65, 9.91], "Mg40": [0.56, 1.37, 4.51], "Mg41": [9.75, 6.82, 6.17], "Mg42": [5.39, 6.77, 1.65], "Mg43": [0.98, 9.42, 6.35], "Mg44": [2.75, 0.15, 0.73], "Mg45": [10.33, 8.89, 3.32], "O46": [0.87, 0.31, 9.89], "O47": [1.13, 6.06, 8.43], "O48": [6.85, 2.01, 8.51], "O49": [5.71, 8.7, 1.39], "O50": [0.41, 5.51, 4.59], "O51": [5.92, 5.77, 0.06], "O52": [4.77, 2.57, 9.85], "O53": [8.52, 5.19, 10.15], "O54": [1.61, 4.31, 2.65], "O55": [6.11, 6.34, 3.42], "O56": [0.61, 6.15, 0.96], "O57": [1.29, 9.89, 4.38], "O58": [5.68, 4.97, 5.69], "O59": [5.03, 10.1, 7.43], "O60": [9.62, 1.39, 7.53], "O61": [6.12, 9.73, 3.87], "O62": [10.45, 3.32, 0.46], "O63": [2.68, 2.33, 1.16], "O64": [8.12, 0.9, 2.69], "O65": [4.63, 2.36, 6.94], "O66": [4.52, 8.06, 9.48], "O67": [2.53, 2.45, 4.56], "O68": [10.39, 3.8, 8.21], "O69": [9.96, 8.0, 9.45], "O70": [9.0, 1.08, -0.07], "O71": [9.61, 8.75, 6.77], "O72": [0.25, 1.66, 2.55], "O73": [1.13, 7.42, 6.07], "O74": [-0.03, 3.13, 5.34], "O75": [9.53, 0.26, 4.97], "O76": [7.96, 9.85, 8.13], "O77": [8.36, 6.48, 7.75], "O78": [3.07, 4.66, 9.46], "O79": [8.13, 3.71, 6.42], "O80": [8.14, 6.05, 5.21], "O81": [3.52, 0.34, 9.36], "O82": [7.22, 0.48, 5.85], "O83": [3.3, 7.98, 4.54], "O84": [6.11, 8.03, 5.73], "O85": [2.94, 5.44, 4.57], "O86": [2.28, 4.03, 6.73], "O87": [1.94, 0.85, 6.87], "O88": [2.26, 8.82, 7.86], "O89": [4.11, 0.25, 5.17], "O90": [1.86, 2.53, 9.07], "O91": [3.5, 10.23, 2.47], "O92": [10.05, 9.51, 1.48], "O93": [7.49, 3.19, 0.99], "O94": [1.05, 7.36, 3.04], "O95": [9.29, 4.79, 2.52], "O96": [6.24, 5.06, 8.22], "O97": [1.91, 8.72, 0.55], "O98": [3.41, 6.4, 1.8], "O99": [7.15, 3.38, 3.81], "O100": [6.13, 0.09, 10.0], "O101": [7.28, 7.84, 9.6], "O102": [3.73, 6.42, 7.29], "O103": [4.6, 3.99, 2.98], "O104": [8.44, 8.5, 3.86], "F105": [5.53, 1.43, 2.25]}}, "gap_in_hse06_ev": 5.35, "gap_in_r2scan_ev": 4.29, "levels": [{"charges": "+1/0", "above_valence_edge_in_hse06_ev": 4.87, "below_conduction_edge_in_hse06_ev": 0.48, "above_valence_edge_in_r2scan_ev": 3.98, "notes_on_hse06": ["Here a carrier lies mainly on the film's atoms beyond the defect's first neighbours at charge 0, in a trap that the film has anyway or that the defect made."]}, {"charges": "0/−1", "above_valence_edge_in_hse06_ev": 4.62, "below_conduction_edge_in_hse06_ev": 0.73, "above_valence_edge_in_r2scan_ev": 3.86, "notes_on_hse06": ["Here a carrier lies mainly on the film's atoms beyond the defect's first neighbours at charge 0 and −1, in a trap that the film has anyway or that the defect made."]}, {"charges": "+1/−1", "above_valence_edge_in_hse06_ev": 4.75, "below_conduction_edge_in_hse06_ev": 0.6, "above_valence_edge_in_r2scan_ev": 3.92, "notes_on_hse06": ["Here a carrier lies mainly on the film's atoms beyond the defect's first neighbours at charge −1, in a trap that the film has anyway or that the defect made."]}], "states_in_hse06": [{"charge": "+1", "unpaired_electrons": 0, "lowest_of_the_charges_tried_at_fermi_levels": "below 4.75 eV", "formation_energy_in_hse06_ev": -3.03, "formation_energy_in_r2scan_ev": -2.17, "correction_included_in_hse06_ev": 0.25, "bonds_of_the_added_F": "Al at 1.81, Al at 1.89, Mg at 2.16 Å", "unpaired_electrons_tried_in_either_method": [0], "starts": {"HSE06": 1, "r²SCAN": 7}, "largest_force_ev_per_angstrom": 0.009, "relaxed_positions_of_atoms_that_moved_over_0.15_angstrom": {"Al21": [7.15, 2.38, 2.41], "O61": [6.09, 9.95, 3.84], "O91": [3.56, 10.37, 2.48]}}, {"charge": "0", "unpaired_electrons": 1, "carriers": "some trapped elsewhere in the film", "formation_energy_in_hse06_ev": 1.84, "formation_energy_in_r2scan_ev": 1.8, "bonds_of_the_added_F": "Al at 1.81, Al at 1.89, Mg at 2.15 Å", "atoms_with_most_spin": [{"atom": "Al10", "spin": 0.39, "from_the_added_atom_angstrom": 3.8, "bonds": "O at 1.73, O at 1.82, O at 1.86, O at 2.00 Å"}, {"atom": "Al17", "spin": 0.16, "from_the_added_atom_angstrom": 4.2, "bonds": "O at 1.76, O at 1.77, O at 1.83, O at 1.83 Å"}], "other_minima": [{"uncorrected_energy_over_this_in_hse06_ev": 0.51, "unpaired_electrons": 1}, {"uncorrected_energy_over_this_in_hse06_ev": 0.84, "unpaired_electrons": 1}], "unpaired_electrons_tried_in_either_method": [1], "starts": {"HSE06": 3, "r²SCAN": 12}, "largest_force_ev_per_angstrom": 0.004, "relaxed_positions_of_atoms_that_moved_over_0.15_angstrom": {"Al10": [3.23, 3.26, 10.32], "Al17": [3.21, 4.92, 2.7], "Mg33": [3.69, 2.06, 2.96], "Mg36": [4.54, 6.11, 9.12], "O47": [1.29, 6.0, 8.52], "O52": [4.76, 2.49, 10.06], "O54": [1.52, 4.22, 2.77], "O61": [6.08, 9.92, 3.87], "O63": [2.62, 2.15, 1.25], "O78": [3.39, 4.53, 9.04], "O90": [1.89, 2.62, 9.21]}}, {"charge": "−1", "unpaired_electrons": 0, "carriers": "some trapped elsewhere in the film", "lowest_of_the_charges_tried_at_fermi_levels": "above 4.75 eV", "formation_energy_in_hse06_ev": 6.46, "formation_energy_in_r2scan_ev": 5.66, "correction_included_in_hse06_ev": 0.22, "bonds_of_the_added_F": "Al at 1.81, Al at 1.90, Mg at 2.15 Å", "shortest_new_or_shortened_unbridged_contacts_between_the_films_cations": ["Al10–Al17 at 2.55 Å"], "trapped_pairs": [{"what": "a pair of electrons", "mainly_on": [{"atom": "Al17", "share": 0.3, "from_the_added_atom_angstrom": 4.0, "bonds": "O at 1.78, O at 1.82, O at 1.90, Al at 2.55 Å"}, {"atom": "Al10", "share": 0.28, "from_the_added_atom_angstrom": 3.8, "bonds": "O at 1.74, O at 1.82, O at 1.87, O at 2.30, Al at 2.55 Å"}]}], "other_minima": [{"uncorrected_energy_over_this_in_hse06_ev": 1.09, "unpaired_electrons": 2}], "unpaired_electrons_tried_in_either_method": [0, 2], "starts": {"HSE06": 2, "r²SCAN": 29}, "largest_force_ev_per_angstrom": 0.02, "relaxed_positions_of_atoms_that_moved_over_0.15_angstrom": {"Al4": [1.66, 4.08, 4.93], "Al8": [3.19, 1.76, 6.1], "Al10": [3.27, 3.36, 10.31], "Al16": [1.7, 4.19, 8.24], "Al17": [3.24, 4.71, 1.97], "Al29": [2.01, 0.94, 8.74], "Mg31": [10.39, 6.0, 9.64], "Mg33": [3.66, 2.06, 2.98], "Mg36": [4.56, 6.11, 9.1], "O47": [1.28, 5.95, 8.45], "O52": [4.75, 2.48, 10.03], "O61": [6.06, 9.91, 3.89], "O63": [2.53, 1.99, 1.37], "O72": [0.04, 1.72, 2.59], "O78": [3.43, 4.53, 8.92], "O85": [2.93, 5.43, 4.72], "O86": [2.31, 3.73, 6.62], "O90": [1.91, 2.62, 9.26]}}]}